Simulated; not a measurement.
{"formula": "Mg2NiCu", "space_group": "P4/mmm", "property": "Bader charges", "method": {"name": "r²SCAN, with Bader's analysis of the density", "program": "our DFT code", "known_error": "In our tests on over 100 crystals, our DFT code's and VASP's mean charges of an element differed by 0.01 e in the median, and by about 0.3 e at most, in perchlorates, where our DFT code's match a calculation with all the electrons."}, "notes": ["A Bader charge is not an oxidation state: in a salt it's usually smaller, and in an alloy it also counts how the atoms share the space.", "Our own script averages the atoms' charges, and gives any maximum of the density on a bond between two like atoms of a non-metal or metalloid to those atoms.", "Electrons between the atoms, as in an electride, count as an atom's unless the density has a maximum there."], "caution": "The crystal's structure or ground state is in some doubt; see the notes after the results.", "structure": {"cell": {"a": 3.043, "c": 6.247}, "sites": [["Mg", "2g", 0, 0, 0.2409], ["Ni", "1c", 0.5, 0.5, 0], ["Cu", "1d", 0.5, 0.5, 0.5]], "relaxed_in": "r²SCAN", "starting_structure": "a calculated one from the Alexandria database"}, "values": {"mean_charges_e": {"Mg": 1.56, "Ni": -1.7, "Cu": -1.41}, "mean_basin_volumes_Å3": {"Mg": 5.6, "Ni": 23.4, "Cu": 23.2}}, "ground_state": {"method": "r²SCAN", "program": "our DFT code", "energy_above_hull_meV_per_atom": 61, "magnetic_order": "antiferromagnetic", "kind_of_order_is_decided_in_this_method": false}, "notes_on_the_results": {"notes": ["The remaining notes are on the crystal's structure and ground state.", "The crystal's relaxation began in space group Pmmm with 4 atoms in the primitive cell, and ended within 0.03 Å of the higher symmetry of space group P4/mmm.", "The magnetic order is undecided, since the lowest states are too close to rank with confidence. DFT often gives a metal weak moments that the real one lacks, so this one's may not be real."]}, "run_times": {"this_property": ["Our DFT code, r²SCAN single point with Bader charges (8 atoms, 1,936 k-points, spin-polarised): 22 s on 16 vCPUs (AMD EPYC)."]}}